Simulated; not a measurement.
{"formula": "Nb2O2(SO4)3", "space_group": "Pna2_1", "property": "effective masses", "method": {"name": "r²SCAN without spin–orbit coupling or phonons, as the bare bands' conductivity masses, averaged over each edge's carriers at 300 K", "program": "The DFT code and BoltzTraP2 26.3.1"}, "notes": ["A carrier's mass is the harmonic mean over directions.", "The distance to the next band is the least at one k-point, among the states within 0.1 eV of the edge.", "A density-of-states mass gives the effective density of states at 300 K, and can lie under the conductivity mass where a band isn't parabolic.", "Values are capped at 50 mₑ. A heavier mass is only rough, and the interpolation's noise can make it far too light.", "Coordinates of k are in the reciprocal axes of the conventional cell.", "The remaining notes are on the crystal's structure and ground state.", "In a wide-gap oxide of Ti, V, Nb, Ta, Mo or W, the gap in r²SCAN is typically 0 to 15% below the measured edge of absorption, by our tests."], "caution": "Some of these results are doubtful; see the notes after them.", "values": {"electron_mass_mₑ": 6.1, "electron_masses_by_direction_mₑ": {"along a": 2.5, "along b": 11, "along c": "over 50"}, "electron_density_of_states_mass_mₑ": 15, "effective_density_of_conduction_states_at_300_K_per_cm3": 1.4e+21, "conduction_bottom_at": "near k = (0.39, 0.06, 0.04)", "distance_to_the_next_conduction_band_eV": 0.0, "hole_mass_mₑ": 32, "hole_masses_by_direction_mₑ": {"along a": 18, "along c": 47, "along b": "over 50"}, "hole_density_of_states_mass_mₑ": 17, "effective_density_of_valence_states_at_300_K_per_cm3": 1.8e+21, "valence_top_at": "zone-boundary point k = (0, 0, 0.5)", "distance_to_the_next_valence_band_eV": 0.0}, "structure": {"cell": {"a": 9.964, "b": 11.889, "c": 8.686}, "sites": [["Nb", "4a", 0.0646, 0.1242, 0], ["Nb", "4a", 0.1193, 0.6205, 0.0459], ["S", "4a", 0.0542, 0.1392, 0.4323], ["S", "4a", 0.1675, 0.496, 0.6546], ["S", "4a", 0.2413, 0.3562, 0.1101], ["O", "4a", 0.0074, 0.0389, 0.5185], ["O", "4a", 0.0386, 0.7667, 0.9661], ["O", "4a", 0.0533, 0.4615, 0.5463], ["O", "4a", 0.0581, 0.1161, 0.2694], ["O", "4a", 0.0691, 0.1312, 0.8069], ["O", "4a", 0.1141, 0.5739, 0.7689], ["O", "4a", 0.1234, 0.6497, 0.2348], ["O", "4a", 0.1282, 0.8218, 0.5386], ["O", "4a", 0.137, 0.281, 0.0421], ["O", "4a", 0.1869, 0.1733, 0.4917], ["O", "4a", 0.2121, 0.4693, 0.0445], ["O", "4a", 0.2368, 0.3996, 0.7109], ["O", "4a", 0.2425, 0.3546, 0.2736], ["O", "4a", 0.2459, 0.0627, 0.0427]], "relaxed_in": "r²SCAN", "starting_structure": "a measured one from the Crystallography Open Database"}, "ground_state": {"method": "r²SCAN", "program": "dft", "energy_above_hull_meV_per_atom": 0, "magnetic_order": "none"}, "notes_on_the_results": {"notes": ["Electrons, whose edge lies at a point near k = (0.39, 0.06, 0.04): 2.51 mₑ along a, 11.0 along b and 1100 along c, with a harmonic mean of 6.12. Their density-of-states mass, with all bands and valleys, is 14.8 mₑ. At the edge's own wavevector, the next band lies 0.01 eV higher. Among the states within 0.1 eV of the edge, that vertical distance falls to zero.", "Holes, whose edge lies at the zone-boundary point k = (0, 0, 0.5): 18.3 mₑ along a, 46.8 along c and 52 along b, with a harmonic mean of 31.6. Their density-of-states mass, with all bands and valleys, is 17.5 mₑ. Two bands meet at the edge.", "A check of the slopes at some points suggests that the interpolation makes the electrons about 8% too heavy."], "on_the_method": {"known_error": "We have no test on bands as narrow as its electrons' and holes', whose masses depend strongly on the functional, and whose real carriers often hop as small polarons."}}, "run_times": {"this_property": ["r²SCAN single point with band energies, 6 runs (76 atoms, 12 k-points): from 23 s (bands at 2 k-points) to 8.4 min (bands at 320 k-points) on 16 vCPUs (AMD EPYC), summing to 25 min.", "BoltzTraP2, band interpolation and Boltzmann transport (76 atoms, 26 bands, 287 irreducible k-points): 6 s on 4 vCPUs (AMD EPYC).", "Together these used 6.7 vCPU-hours."]}}